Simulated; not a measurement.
{"formula": "Ag5Au2Zn5", "space_group": "C2/m", "property": "plasma frequency and Fermi velocity", "method": {"name": "r²SCAN", "program": "The DFT code and BoltzTraP2 26.3.1", "known_error": "In our tests on 28 metals, its plasma frequencies missed the measured ones by 13% in the median and were mostly too high, most of all in the magnets Fe and FeSn, at 1.7 and 2.6 times the measured."}, "notes": ["BoltzTraP2 interpolated the bands from 2240 irreducible k-points. The sums over the Fermi surface are at 300 K, without spin–orbit coupling. The plasma frequency is Drude's, unscreened. All electrons are taken to have one mean free path λ, which isn't calculated. Correlations that make electrons heavier are left out."], "values": {"plasma_frequency_eV": 7.53, "rms_fermi_velocity_1e5_m_per_s": 12.0, "resistivity_times_mean_free_path_1e-16_ohm_m2": 10.9, "lowest_plasma_frequency_eV": 6.74, "highest_plasma_frequency_eV": 7.96, "resistivity_times_mean_free_path_along_best_axis_1e-16_ohm_m2": 9.97, "resistivity_times_mean_free_path_along_worst_axis_1e-16_ohm_m2": 13.3}, "structure": {"cell": {"a": 13.222, "b": 4.487, "c": 7.691, "beta": 122.97}, "sites": [["Ag", "2a", 0, 0, 0], ["Ag", "4i", 0.0819, 0, 0.4262], ["Ag", "4i", 0.1787, 0, 0.862], ["Au", "4i", 0.3426, 0, 0.7083], ["Zn", "2d", 0, 0.5, 0.5], ["Zn", "4i", 0.2618, 0, 0.2881], ["Zn", "4i", 0.4231, 0, 0.1094]], "relaxed_in": "r²SCAN", "starting_structure": "a calculated one from the Alexandria database"}, "ground_state": {"method": "r²SCAN", "program": "dft", "energy_above_hull_meV_per_atom": 25, "magnetic_order": "none"}, "notes_on_the_results": {"notes": ["The plasma frequency is 7.96 eV along b, 7.82 at 3° from a and 6.74 at 3° from the normal to the ab plane, with a root mean square of 7.53. On their own k-mesh, these sums have 0.24 states per eV and atom at the Fermi level.", "The resistivity times λ is 13.3 × 10⁻¹⁶ Ω m² at 3° from the normal to the ab plane and 9.97 across that direction, with a harmonic mean of 10.9."]}, "run_times": {"this_property": ["r²SCAN single point with band energies, 9 runs (12 atoms, 240 k-points): from 13 s (bands at 119 k-points) to 42 s (bands at 897 k-points) on 16 vCPUs, summing to 3.9 min.", "BoltzTraP2, band interpolation and Boltzmann transport, 4 runs (12 atoms, 6 bands): from 15 s (296 irreducible k-points) to 36 s (2,240 irreducible k-points) on 4 vCPUs (Intel Xeon), summing to 85 s.", "Together these used 68 vCPU-minutes."]}}